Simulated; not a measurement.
{"formula": "Sc2(HPO3)3", "space_group": "P6_3/m", "property": "band gap under pressure", "method": {"name": "r²SCAN, from cells of slightly less and more volume with the shape and atoms relaxed, at 0 K", "program": "dft", "known_error": "In our tests of r²SCAN on nine mostly stiff crystals without moments, the gap's dE/d ln V was on average 1.0 eV from the measured one and its dE/dP 7 meV per GPa, though a soft crystal's error per GPa can be many times that."}, "notes": ["The remaining notes are on the crystal's structure and ground state.", "The gap in r²SCAN is typically 20 to 30% too narrow, by our tests."], "caution": "Some of these results are doubtful; see the notes after them.", "values": {"gap_slope_with_pressure_meV_per_GPa": null, "gap_slope_with_log_volume_eV": null, "least_direct_gap_slope_with_log_volume_eV": null, "hydrostatic_bulk_modulus_GPa": 16.4}, "structure": {"cell": {"a": 8.375, "c": 7.716}, "sites": [["Sc", "4f", "1/3", "2/3", 0.0459], ["H", "6h", 0.0076, 0.1766, 0.25], ["P", "6h", 0.355, 0.0421, 0.25], ["O", "6h", 0.139, 0.4997, 0.25], ["O", "12i", 0.1511, 0.7118, 0.5853]], "relaxed_in": "r²SCAN", "starting_structure": "a measured one from the Crystallography Open Database"}, "ground_state": {"method": "r²SCAN", "program": "dft", "energy_above_hull_meV_per_atom": 8, "band_gap_eV": 5.33, "magnetic_order": "none"}, "notes_on_the_results": {"notes": ["With 2% less and more volume (steps of 0.02 in ln V), and the shape and atoms relaxed, the pressure changes by +0.34 and −0.32 GPa, which is a bulk modulus of 16.4 GPa. Each 1% of volume changes a by 0.47% and c by 0.07%.", "The r²SCAN gap changes by −6 meV when squeezed and by −12 meV when stretched. Those make no single slope. The squeezed side alone gives a dE/d ln V of 0.31 eV and the stretched side −0.60, and neither counts as a result.", "The least direct gap changes by −27 meV when squeezed and by +16 meV when stretched. Those make no single slope. The squeezed side alone gives a dE/d ln V of 1.33 eV and the stretched side 0.81, and neither counts as a result."]}, "run_times": {"this_property": ["r²SCAN relaxation in a fixed cell, 5 runs (34 atoms, 5×5×5 k-mesh): from 11 s (2 steps) to 31 s (7 steps) on 16 vCPUs (AMD EPYC), summing to 89 s.", "r²SCAN single point with band energies, 3 runs (34 atoms, 3×3×3 k-mesh, bands at 22 k-points): 8 to 11 s each on 16 vCPUs (AMD EPYC), summing to 28 s.", "Together these used 31 vCPU-minutes."]}}